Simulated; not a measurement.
{"formula": "LaFeRhSi2", "space_group": "I-4m2", "property": "orbital make-up of the electronic states", "method": {"name": "r²SCAN, with Löwdin's projections of the states", "program": "our DFT code", "known_error": "In our tests on 61 crystals, our DFT code and VASP agreed within 0.05 eV on a centre and 1 point on a share nine times in ten, but another choice of orbitals often changes a share by 10 to 60% of itself, and typically moves a centre by 0.1 eV, or by 0.3 for an early metal's d and 0.7 for a metal's p."}, "notes": ["Our DFT code projects the states on free atoms' orbitals, made orthogonal by Löwdin's method, and our own script averages over energy, so counts and shares are approximate.", "A shell's centre is the mean energy of the middle 80% of its filled states, over all its element's atoms, and its marks are the means around their 10% and 90% points. Its count includes its share of the bonds, so a formally empty shell has one too.", "Energies are from the Fermi level, and states are counted down to −12 eV, or −17 for La 5d and Si 3p. A shell may have gaps between its marks, so its centre is a mean and needn't be a level. Weight in a distant band can pull a mark far out, and the centre too.", "Densities of states are of both spins, and are converged to about 5%, except beside narrow peaks and in dips. Those at the Fermi level are averaged over about 0.1 eV, so beside a steep edge they take in its tail.", "The rest of the states lies in shells that aren't named, such as most elements' outer s, or in no orbital, as between the atoms. Most metals' empty p shells aren't projected on, so their neighbours' counts and shares take in part of that weight.", "The d shell of La is wide enough to take in part of the neighbours' states, so its weight in the filled states and at the Fermi level can be too high.", "The f shell of La is empty in the free atom, so its count is mixed in from other states, and its weight in the filled states and at the Fermi level depends much on the projection.", "The remaining notes are on the crystal's structure and ground state.", "r²SCAN puts the magnetic metals Cr, Fe and Co too low in energy beside many of their compounds, so one that has been made can seem unstable, most of all where that element is among its competing phases.", "r²SCAN can give a metal moments that are too large, or that the real one lacks, and can choose the wrong order."], "structure": {"cell": {"a": 4.121, "c": 10.161}, "sites": [["La", "2a", 0, 0, 0], ["Fe", "2c", 0, 0.5, 0.25], ["Rh", "2d", 0, 0.5, 0.75], ["Si", "4e", 0, 0, 0.3664]], "relaxed_in": "r²SCAN", "starting_structure": "a calculated one from the Materials Project"}, "values": {"filled_shells": {"La 5d": {"electrons_per_atom": 2.3, "centre_eV": -2.85, "lower_mark_eV": -8.0, "upper_mark_eV": -0.4}, "La 4f": {"electrons_per_atom": 0.2, "centre_eV": -2.18, "lower_mark_eV": -5.5, "upper_mark_eV": -0.3}, "Fe 3d": {"electrons_per_atom": 6.9, "centre_eV": -2.1, "lower_mark_eV": -3.9, "upper_mark_eV": -0.5}, "Rh 4d": {"electrons_per_atom": 8.4, "centre_eV": -3.3, "lower_mark_eV": -5.2, "upper_mark_eV": -1.4}, "Si 3p": {"electrons_per_atom": 2.9, "centre_eV": -3.37, "lower_mark_eV": -6.2, "upper_mark_eV": -1.0}}, "states_at_the_fermi_level_per_eV_per_atom": 0.58, "mean_states_per_eV_per_atom_in_ranges_from_the_fermi_level": {"−1.5 to 0 eV": 0.72, "−0.3 to 0 eV": 0.64, "0 to 0.3 eV": 0.67, "0 to 1.5 eV": 0.59}, "shares_at_the_fermi_level_percent": {"Fe 3d": 43, "La 5d": 21, "Si 3p": 14, "Rh 4d": 11, "La 4f": 2, "the rest": 9}, "states_at_the_fermi_level_per_eV_per_atom_of_its_element": {"La 5d": 0.6, "La 4f": 0.071, "Fe 3d": 1.25, "Rh 4d": 0.32, "Si 3p": 0.2}}, "ground_state": {"method": "r²SCAN", "program": "our DFT code", "energy_above_hull_meV_per_atom": 42, "magnetic_order": "antiferromagnetic"}, "notes_on_the_results": {"notes": ["Within 1.5 eV of the Fermi level the density of states, per eV and atom and averaged over about 0.1 eV, is highest (0.88) at +0.30 eV. Within 1.5 eV of the Fermi level it is lowest (0.45) at +1.15 eV."]}, "run_times": {"this_property": ["Our DFT code, r²SCAN single point with density of states (10 atoms, 405 k-points, 2,601-point k-mesh for the density of states, spin-polarised): 1.9 min on 16 vCPUs (AMD EPYC)."]}}